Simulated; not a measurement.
{"material": "Ni₃Sn₄ with Pb on 5 of 12 Sn sites", "family": "alloyed compounds of solder joints and wire bonds", "design": {"compound": "Ni3Sn4", "pad_additive": "none", "pad_percent": 10, "solder_additive": "Pb", "solder_percent": 40}, "formula": "Ni9Sn7Pb5", "started_from": "a measured structure of the plain compound (Jeitschko and Jaberg, Acta Crystallographica B 38, 598, 1982; Crystallography Open Database 2106093)", "space_group_of_that_start": "C2/m", "method": "r²SCAN, at 0 K, with the cell and atoms relaxed and without spin–orbit coupling", "check_against_measurements": {"summary": "For plain compounds the change of volume passed its check against diffraction, where differences between two missed by 1.6 percentage points (root mean square, 106 crystals), or 2.1 for those of Fe and Co (19). So did an additive's effect on it in alloys without Fe or Co, missing by 0.8 in 10 series. The heat was compared with calorimetry on 52 crystals, and on 11 additions, whose effects it missed by 3.7 kJ for each mole of atoms, against a bar of 2.5, and the energy above rivals is unchecked.", "properties": {"change of volume": {"bar": "missed, with an error in an additive's effect of 1.01 percentage points in alloys with Fe or Co, the only ones that missed, against a bar of 1 and 1.7 for predicting no change", "least_change_taken_as_resolved": "2.2 percentage points"}, "heat of reaction": {"bar": "missed, with an error in a change of 11 kJ for each mole of atoms, against a bar of 8 and 27 for predicting no change", "least_change_taken_as_resolved": "11.1 kJ/mol of atoms"}}}, "warnings": "The compound is in the lowest of the ordered structures that were tried, which isn't always the one that is known, and it may form only when hot or under pressure. Most measured compounds of Cu, Ni, Fe and Co give out more heat than is calculated, so a positive heat needn't mean that one doesn't form. The rivals are the elements and a list of binary compounds, calculated in the same way, with no solid solutions or ternary compounds. Phonons aren't tested.", "volume_change_on_forming_from_the_solid_elements_percent": -11.25, "heat_of_formation_kJ_per_mole_of_atoms": -9.07, "energy_above_its_rivals_kJ_per_mole_of_atoms": 10.67, "rivals_lowest_mixture_by_shares_of_the_atoms": {"Pb": 0.238, "Ni3Sn2": 0.476, "NiSn": 0.286}, "largest_move_of_an_atom_on_relaxing_angstrom": 0.19, "largest_strain_of_the_cells_shape_percent": 1.6, "passes_the_test_of_stability": false, "test_of_stability": "On relaxing, no atom moves by over 0.6 Å and the cell's shape strains by at most 12%. The crystal also lies at most 5 kJ for each mole of atoms above its rivals, or, if the compound without additives already lies above its own rivals, at most 5 kJ more than that.", "volume_cubic_angstrom_per_atom": 18.738, "density_g_per_cm3": 10.108, "structure_before_relaxing": {"cell_angstrom": [[6.7208, 0.0, 0.0], [1.652, 7.1522, 0.0], [2.5327, 1.8249, 8.1916]], "symbols": ["Ni", "Ni", "Ni", "Pb", "Sn", "Pb", "Pb", "Ni", "Ni", "Ni", "Sn", "Sn", "Sn", "Pb", "Ni", "Ni", "Ni", "Sn", "Sn", "Sn", "Pb"], "fractional_positions": [[0.0, 0.0, 0.0], [0.9901, 0.673, 0.8976], [0.34323, 0.99367, 0.43573], [0.63027, 0.55743, 0.09897], [0.70307, 0.10923, 0.23437], [0.971, 0.3426, 0.8002], [0.36233, 0.32407, 0.53313], [0.66667, 0.33333, 0.66667], [0.65677, 0.00633, 0.56427], [0.0099, 0.327, 0.1024], [0.29693, 0.89077, 0.76563], [0.36973, 0.44257, 0.90103], [0.63767, 0.67593, 0.46687], [0.029, 0.6574, 0.1998], [0.33333, 0.66667, 0.33333], [0.32343, 0.33967, 0.23093], [0.67657, 0.66033, 0.76907], [0.9636, 0.2241, 0.4323], [0.0364, 0.7759, 0.5677], [0.30433, 0.00927, 0.13353], [0.69567, 0.99073, 0.86647]]}, "structure_after_relaxing": {"cell_angstrom": [[6.6764, 0.0411, 0.0349], [1.6849, 7.247, 0.046], [2.5698, 1.9048, 8.1675]], "symbols": ["Ni", "Ni", "Ni", "Pb", "Sn", "Pb", "Pb", "Ni", "Ni", "Ni", "Sn", "Sn", "Sn", "Pb", "Ni", "Ni", "Ni", "Sn", "Sn", "Sn", "Pb"], "fractional_positions": [[0.00717, -0.0019, 0.00181], [1.00205, 0.67007, 0.89094], [0.33731, 0.99232, 0.43913], [0.62601, 0.56069, 0.10325], [0.7068, 0.10794, 0.23182], [0.96691, 0.34489, 0.80439], [0.36948, 0.32359, 0.52309], [0.66691, 0.34326, 0.66136], [0.66182, -0.00351, 0.55373], [0.01277, 0.32266, 0.10752], [0.29592, 0.88796, 0.76624], [0.37311, 0.44623, 0.89929], [0.62856, 0.6833, 0.47521], [0.03376, 0.6518, 0.20389], [0.33265, 0.6804, 0.33969], [0.32891, 0.31801, 0.22191], [0.67154, 0.66679, 0.76596], [0.95769, 0.21839, 0.43286], [0.03482, 0.78126, 0.57146], [0.29304, 0.01206, 0.14187], [0.69273, 0.9938, 0.8646]]}, "additives_sites": "One ordered arrangement, the lowest that the learned potential PET-MAD found on relaxing candidates. It also gave the starting volume.", "unused_percentage": "Where the design's additive is \"none\", nothing is added, and the percentage beside it has no effect.", "run_times": ["search of arrangements with the learned potential PET-MAD (21 atoms): 62 s on 16 vCPUs (AMD EPYC).", "r²SCAN relaxation of the cell (21 atoms): 922 s on 16 vCPUs (AMD EPYC).", "r²SCAN relaxation of the cell (21 atoms): 473 s on 60 vCPUs (AMD EPYC).", "r²SCAN bands in the DFT code (21 atoms): 145 s on 60 vCPUs (Intel Xeon)."]}